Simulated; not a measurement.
{"formula": "Sc2C", "space_group": "P6_3/mmc", "property": "a calculation that gave no result", "of": {"calculation": "magnetocrystalline anisotropy", "settings": {"functional": "r2SCAN", "self-consistent": false}}, "method": {"name": "magnetocrystalline anisotropy, for the crystal as relaxed in r²SCAN", "program": "dft"}, "caution": "The crystal's structure or ground state is in some doubt; see the notes after the results.", "structure": {"cell": {"a": 3.308, "c": 11.415}, "sites": [["Sc", "4f", "1/3", "2/3", 0.1077], ["C", "2a", 0, 0, 0]], "relaxed_in": "r²SCAN", "starting_structure": "a calculated one from the Alexandria database"}, "ground_state": {"method": "r²SCAN", "program": "dft", "energy_above_hull_meV_per_atom": 46, "magnetic_order": "ferromagnetic", "kind_of_order_is_decided_in_this_method": false}, "notes_on_the_results": {"notes": ["The anisotropy is not settled, since the spins' response to spin–orbit coupling could not be solved.", "The remaining notes are on the crystal's structure and ground state.", "The crystal lies 46 meV per atom above another structure of this formula, one built by analogy with a form of Lu₂C, in space group R-3m.", "The magnetic order is undecided, since the lowest states are too close to rank with confidence. DFT often gives a metal weak moments that the real one lacks, so this one's may not be real."]}, "run_times": {"this_calculation": ["r²SCAN single point with force-theorem magnetic anisotropy, stopped by an error (6 atoms, 484 k-points, spin-polarised): 14 s on 16 vCPUs (AMD EPYC)."]}}